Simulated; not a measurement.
{"formula": "V3Al", "space_group": "Fm-3m", "property": "band gap", "method": {"name": "HSE06, without phonons or spin–orbit coupling", "program": "dft", "known_error": "In our tests on 44 magnetic insulators of 3d metals, HSE06 missed the measured gap, mostly an edge of absorption, by 0.7 eV on average, and was usually too wide."}, "notes": ["HSE06's band edges were sought on its k-mesh, at points where the ground state's bands lie at or near their edges, and where its own levels pointed to a narrower gap. So a place that symmetry doesn't fix is usually taken from those bands, and is only rough.", "HSE06 can open a false gap in a magnetic chalcogenide, pnictide or intermetallic compound of V, Cr, Fe, Co or Ni that is really a metal, or make a real gap far too wide: in one of our tests three times the measured one.", "Coordinates of k are in the reciprocal axes of the conventional cell.", "The remaining notes are on the crystal's structure and ground state.", "r²SCAN can choose the wrong magnetic order, or give one to a crystal that really has none."], "values": {"band_gap_eV": 0.89, "gap_type": "direct", "valence_top_at": "near k = (0.57, 0.57, 0)", "conduction_bottom_at": "near k = (0.57, 0.57, 0)", "least_direct_gap_eV": 0.89}, "measured": ["Measured on V3Al (phase not stated): band gap 0 eV (a metal, no gap).", "Measured on V3Al (A15, Pm-3n): band gap 0 eV (a metal, no gap)."], "structure": {"cell": {"a": 6.103}, "sites": [["V", "4a", 0, 0, 0], ["V", "8c", 0.25, 0.25, 0.25], ["Al", "4b", 0.5, 0.5, 0.5]], "relaxed_in": "r²SCAN", "starting_structure": "a calculated one from the Alexandria database"}, "ground_state": {"method": "r²SCAN", "program": "dft", "energy_above_hull_meV_per_atom": 0, "band_gap_eV": 0.39, "magnetic_order": "antiferromagnetic"}, "run_times": {"this_property": ["HSE06 single point with band energies (4 atoms, 5×5×5 k-mesh, bands at 4 k-points, spin-polarised): 13 s on 16 vCPUs (Intel Xeon).", "HSE06 single point (4 atoms, 5×5×5 k-mesh, spin-polarised): 12 s on 16 vCPUs (Intel Xeon).", "Together these used 6.7 vCPU-minutes."]}}